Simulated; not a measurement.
{"formula": "MoNCl3", "space_group": "P-1", "property": "band gap under pressure", "method": {"name": "r²SCAN+rVV10, from cells of slightly less and more volume with the shape and atoms relaxed, at 0 K", "program": "dft", "known_error": "In our tests of r²SCAN on nine mostly stiff crystals without moments, the gap's dE/d ln V was on average 1.0 eV from the measured one and its dE/dP 7 meV per GPa, though a soft crystal's error per GPa can be many times that."}, "notes": ["Its molecules, chains or layers are only weakly bound to one another, so the modulus, and any slope per GPa, is rough.", "The remaining notes are on the crystal's structure and ground state.", "The gap of a halide in r²SCAN+rVV10 is typically 25 to 35% too narrow, by our tests."], "caution": "Some of these results are doubtful; see the notes after them.", "structure": {"cell": {"a": 7.739, "b": 8.116, "c": 9.103, "alpha": 98.79, "beta": 107.49, "gamma": 110.38}, "sites": [["Mo", "2i", 0.0167, 0.0608, 0.228], ["Mo", "2i", 0.1339, 0.3611, 0.6324], ["N", "2i", 0.0654, 0.2177, 0.3942], ["N", "2i", 0.0633, 0.1723, 0.692], ["Cl", "2i", 0.0794, 0.2371, 0.0559], ["Cl", "2i", 0.1928, 0.6519, 0.4824], ["Cl", "2i", 0.2261, 0.5831, 0.8602], ["Cl", "2i", 0.3157, 0.037, 0.2959], ["Cl", "2i", 0.324, 0.0464, 0.8838], ["Cl", "2i", 0.451, 0.403, 0.6611]], "relaxed_in": "r²SCAN+rVV10", "starting_structure": "a measured one from the Crystallography Open Database"}, "values": {"gap_slope_with_pressure_meV_per_GPa": -67.4, "gap_slope_with_log_volume_eV": 0.92, "least_direct_gap_slope_with_log_volume_eV": 0.99, "hydrostatic_bulk_modulus_GPa": 13.7}, "ground_state": {"method": "r²SCAN+rVV10", "program": "dft", "energy_above_hull_meV_per_atom": 123, "band_gap_eV": 1.87, "magnetic_order": "none"}, "notes_on_the_results": {"notes": ["With 2% less and more volume (steps of 0.02 in ln V), and the shape and atoms relaxed, the pressure changes by +0.30 and −0.25 GPa, which is a bulk modulus of 13.7 GPa. Each 1% of volume changes a by 0.56%, b by 0.24% and c by 0.22%, and the angles too.", "The r²SCAN+rVV10 gap changes by −18 meV when squeezed and by +19 meV when stretched, so dE/d ln V is 0.92 eV and dE/dP is −67.4 meV per GPa.", "The least direct gap changes by −19 meV when squeezed and by +21 meV when stretched, so its dE/d ln V is 0.99 eV and its dE/dP is −72.3 meV per GPa.", "A slope of under 1 eV in the volume is within the method's error, so even its sign is unsure."]}, "run_times": {"this_property": ["r²SCAN+rVV10 relaxation in a fixed cell, 11 runs (20 atoms, 80 k-points): from 14 s (1 step) to 55 s (7 steps) on 16 vCPUs (AMD EPYC), summing to 6.6 min.", "r²SCAN+rVV10 single point with band energies, 3 runs (20 atoms, 3×3×3 k-mesh): from 12 s to 14 s (both of those: bands at 55 k-points) on 16 vCPUs (AMD EPYC), summing to 39 s.", "Together these used 1.9 vCPU-hours."]}}